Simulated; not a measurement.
{"formula": "BaCaCdSb2", "space_group": "Cmc2_1", "property": "refractive index and optical absorption", "method": {"name": "r²SCAN+rVV10 by independent particles, moved to HSE06's gap, without excitons, local fields, phonons or spin–orbit coupling", "program": "dft", "known_error": "In our tests on 54 crystals with direct gaps over 1.2 eV, it missed the refractive index measured below the gap by 3% on average, while Abbe numbers were about a quarter too high, and absorption near the edge was often only half the measured."}, "notes": ["If p, d or f levels of Sb form a band edge, spin–orbit coupling mixes them, which can brighten a weak or forbidden transition, though not one that parity forbids, and can shrink the spread between polarisations.", "Coordinates of k are in the reciprocal axes of the conventional cell.", "The remaining notes are on the crystal's structure and ground state.", "Without spin–orbit coupling, a narrow gap in r²SCAN+rVV10 of a compound of Sb, Te, Hg or Tl can be too wide as well as too narrow.", "With spin–orbit coupling a gap in r²SCAN+rVV10 is usually too narrow, so it needn't be nearer the real one than the gap without."], "caution": "Some of these results are doubtful; see the notes after them.", "structure": {"cell": {"a": 4.733, "b": 18.704, "c": 7.415}, "sites": [["Ba", "4a", 0, 0.1978, 0], ["Ca", "4a", 0, 0.0206, 0.3007], ["Cd", "4a", 0, 0.406, 0.132], ["Sb", "4a", 0, 0.1663, 0.5169], ["Sb", "4a", 0, 0.4413, 0.5195]], "relaxed_in": "r²SCAN+rVV10", "starting_structure": "a calculated one from the Open Quantum Materials Database"}, "values": {"refractive_index_at_long_wavelengths": 3.25, "electronic_permittivity": 10.6, "refractive_index_at_589_nm": 4.29, "refractive_index_at_589_nm_by_polarisation": {"along a": 4.49, "along b": 4.36, "along c": 4.03}, "birefringence_at_long_wavelengths": 0.134, "birefringence_at_589_nm": 0.464, "abbe_number": null, "onset_of_direct_absorption_at_1_per_μm_eV": 1.35, "onset_above_band_gap_eV": 0.58, "onset_of_direct_absorption_at_10_per_μm_eV": 2.09, "direct_absorption_at_589_nm_per_μm": 10, "efficiency_of_an_ideal_solar_cell_0.5_μm_thick_by_direct_absorption_percent": 16.7}, "ground_state": {"method": "r²SCAN+rVV10", "program": "dft", "energy_above_hull_meV_per_atom": 0, "magnetic_order": "none"}, "notes_on_the_results": {"notes": ["Every transition is moved up by 0.21 eV, which makes the least direct gap 1.04 eV, as in HSE06. The band gap in HSE06 is 0.76 eV, and without phonons nothing is absorbed between the two.", "The transition across r²SCAN+rVV10's least direct gap, at a point near k = (0, 0.32, 0), is weak: its Kane energy 2|p|²/m is 0.33 eV, as a mean over polarisations (0.00 along a, 0.05 along b and 0.94 along c). The first transition at that point whose mean Kane energy is 1 eV or more lies 1.07 eV higher.", "Direct absorption that is under 1 per μm, but can still matter in a thick piece, begins at the least direct gap of 1.04 eV.", "Some polarisation reaches 1 per μm at 1.05 eV, and at 1.70 eV all of them do, a spread of 0.65 eV. By axis, it is first reached at 1.70 eV along a, 1.36 eV along b and 1.05 eV along c.", "Up to 8 eV, the mean ε₂, smoothed, has a peak of 16 at 3.1 eV.", "Light of 589 nm lies above the direct gap, so the index there is the real part of a complex one, which we haven't tested and which can change fast with the wavelength. The mean index rises by 0.3261 from 656 to 486 nm, for an Abbe number of 10.1, which doesn't count, since the crystal absorbs at or near those wavelengths.", "Sunlight (AM1.5G) offers 56.7 mA/cm² above the band gap of 0.76 eV, of which a film 500 nm thick on a mirror, with no reflection at its front, absorbs 38.4 by direct transitions. With only the radiative loss of a perfect absorber with that gap, a film's efficiency would be 16.7%.", "Spin–orbit coupling, which is left out, narrows the least direct gap by 0.15 eV, and may move the onsets by as much.", "The onsets share the error of HSE06's gap. In our tests on 27 semiconductors to which it gave under 1 eV, HSE06 missed the measured gap by 0.2 eV on average."]}, "run_times": {"this_property": ["HSE06 single point with band energies (10 atoms, 48 k-points, bands at 2 k-points): 53 s on 16 vCPUs (AMD EPYC).", "r²SCAN+rVV10 single point with independent-particle optics, 2 runs (10 atoms, 135 k-points): 62 s (1 k-point for the optics, 37 empty bands) and 18 min (77 empty bands) on 4 vCPUs (AMD EPYC).", "Together these used 90 vCPU-minutes."]}}